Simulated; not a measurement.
{"formula": "Mg3IrAg2In3", "space_group": "P-62m", "property": "optical response and colour of a metal", "method": {"name": "r²SCAN", "program": "dft", "known_error": "In our tests on 21 metals, its reflectance near 633 nm missed the measured one by 4 percentage points in the median, but by 19 to 28 in copper, TiN and AuAl₂, and in an earlier test by 38 in VN."}, "notes": ["The spectrum is that of independent particles, without local fields or spin–orbit coupling. The free electrons' damping isn't calculated, but taken as 0.1 eV. The transitions between bands are smeared by 0.1 eV, and their lifetimes, which would smooth peaks and dips, are left out.", "A reflectance is a flat surface's at normal incidence, and the colour is that of its mirror reflection in daylight. They and ε are means over polarisations. The film is free-standing and has that mean ε, and the sunlight is AM1.5G. The sphere is far smaller than the wavelength, and a value for a range is a mean over photon energy.", "r²SCAN puts the filled d bands of Ag too high, so any transitions from them begin too low, in a true metal by some tenths of an eV.", "The lowest plasmon is taken as the first energy at which ε₁ rises through zero with an ε₂ under 2, or under 5 if that zero is sharp. The strongest peak of energy loss can lie far higher. Over 8 eV ε₁ often grazes zero, so the plasmon can be many eV wide, and another zero could have counted. Its energy hasn't been tested against measurement."], "structure": {"cell": {"a": 7.889, "c": 3.231}, "sites": [["Mg", "3f", 0.2685, 0, 0], ["Ir", "1b", 0, 0, 0.5], ["Ag", "2c", "1/3", "2/3", 0], ["In", "3g", 0.6352, 0, 0.5]], "relaxed_in": "r²SCAN", "starting_structure": "a calculated one from the Alexandria database"}, "values": {"unscreened_plasma_energy_of_free_electrons_eV": 4.61, "least_unscreened_plasma_energy_over_polarisations_eV": 3.83, "polarisation_of_plasmon_and_onset": "across c", "lowest_plasmon_eV": 12.09, "interband_onset_eV": null, "reflectance_percent": {"450 nm": 66, "550 nm": 65, "633 nm": 69, "650 nm": 68}, "permittivity_at_633_nm": {"ε1": -17, "ε2": 24}, "interband_ε2": {"0.5 eV": 64, "0.75 eV": 69, "1 eV": 54, "1.25 eV": 53, "1.5 eV": 45, "2 eV": 23, "3 eV": 13, "5 eV": 3.7}, "plasmonic_quality_−ε1/ε2_at_633_nm": 0.7, "colour_CIELAB": {"L*": 85, "a*": 4, "b*": 1, "C*": 4}, "sunlight_absorbed_by_an_opaque_piece_percent": 30, "daylight_through_a_10_nm_film_percent": 21, "width_of_hyperbolic_range_eV": 0.0, "absorption_of_a_small_sphere_in_water_um2_per_um3": {"400 to 700 nm": 13, "700 to 1350 nm": 3.3}, "mean_interband_ε2_from_800_to_2500_nm": 58}, "ground_state": {"method": "r²SCAN", "program": "dft", "energy_above_hull_meV_per_atom": 34, "magnetic_order": "none"}, "notes_on_the_results": {"notes": ["The free electrons' plasma energy is 4.61 eV (5.0 across c and 3.8 along c). The plasmon is given for light polarised across c, where the crystal conducts best. With the transitions between bands, the lowest plasmon lies at 12.09 eV, where that polarisation's ε₁ rises through zero and ε₂, with the free electrons' part, is 0.94.", "Up to 8 eV, the mean ε₂ of the transitions between bands has a local peak of 69 at 0.8 eV. For light polarised across c, the ε₂ of the transitions between bands is already over 1 at 0.3 eV, the lowest energy that is looked at, so no onset is given. A clear window, in which it stays under 1 just above the plasmon, is looked for only where the plasmon lies under 5 eV.", "At 633 nm, by axis, ε is −7.0 + 21i across c and −36 + 29i along c. Depending on the polarisation, it reflects 62% across c and 82% along c, a contrast of 21 points by the unrounded values.", "The absorption of a small sphere of it in water has no strong, clear peak between 0.5 and 5 eV, but rises to 147 μm² per μm³ by 5 eV. The sphere's plasmon needs ε₁ near −3.5 and a small ε₂.", "From 0.40 eV to 1.35 eV, ε₁ is negative for one polarisation and positive for another. But to count as hyperbolic it has to be larger in size than ε₂ in both, and no such range is 0.05 eV wide. Within that stretch it comes nearest at 1.09 eV, where ε is −25 + 48i across c and 38 + 70i along c."]}, "run_times": {"this_property": ["r²SCAN single point with independent-particle optics (9 atoms, 468 k-points, 120 bands, k·p interpolation between the k-points): 97 s on 4 vCPUs (AMD EPYC)."]}}